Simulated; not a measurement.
{"formula": "Sr3CuIn3", "space_group": "C2/m", "property": "Bader charges", "method": {"name": "r²SCAN, with Bader's analysis of the density", "program": "our DFT code", "known_error": "In our tests on over 100 crystals, our DFT code's and VASP's mean charges of an element differed by 0.01 e in the median, and by about 0.3 e at most, in perchlorates, where our DFT code's match a calculation with all the electrons."}, "notes": ["Sites are numbered by element in the order of the structure's list, and are given only where an element's atoms differ by 0.05 e or more.", "A Bader charge is not an oxidation state: in a salt it's usually smaller, and in an alloy it also counts how the atoms share the space.", "Our own script averages the atoms' charges, and gives any maximum of the density on a bond between two like atoms of a non-metal or metalloid to those atoms.", "Electrons between the atoms, as in an electride, count as an atom's unless the density has a maximum there."], "values": {"mean_charges_e": {"Sr": 1.3, "Cu": -0.77, "In": -1.05}, "charges_of_unlike_sites_e": {"In1": -0.63, "In2": -1.26, "In3": -1.25}, "mean_basin_volumes_Å3": {"Sr": 22.8, "Cu": 24.3, "In": 41.5}}, "structure": {"cell": {"a": 12.552, "b": 4.25, "c": 16.942, "beta": 105.83}, "sites": [["Sr", "4i", 0.0064, 0, 0.3893], ["Sr", "4i", 0.1192, 0, 0.9215], ["Sr", "4i", 0.2353, 0, 0.24], ["Cu", "4i", 0.3074, 0, 0.6234], ["In", "4i", 0.3083, 0, 0.459], ["In", "4i", 0.3987, 0, 0.9215], ["In", "4i", 0.4807, 0, 0.7653]], "relaxed_in": "r²SCAN", "starting_structure": "a calculated one from the Alexandria database"}, "ground_state": {"method": "r²SCAN", "program": "our DFT code", "energy_above_hull_meV_per_atom": 50, "magnetic_order": "none"}, "run_times": {"this_property": ["Our DFT code, r²SCAN single point with Bader charges (14 atoms, 225 k-points): 21 s on 16 vCPUs (AMD EPYC)."]}}